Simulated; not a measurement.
{"formula": "La2MgPt2Zn3", "space_group": "Cm", "property": "orbital make-up of the electronic states", "method": {"name": "r²SCAN, with Löwdin's projections of the states", "program": "our DFT code", "known_error": "In our tests on 61 crystals, our DFT code and VASP agreed within 0.05 eV on a centre and 1 point on a share nine times in ten, but another choice of orbitals often changes a share by 10 to 60% of itself, and typically moves a centre by 0.1 eV, or by 0.3 for an early metal's d and 0.7 for a metal's p."}, "notes": ["Our DFT code projects the states on free atoms' orbitals, made orthogonal by Löwdin's method, and our own script averages over energy, so counts and shares are approximate.", "A shell's centre is the mean energy of the middle 80% of its filled states, over all its element's atoms, and its marks are the means around their 10% and 90% points. Its count includes its share of the bonds, so a formally empty shell has one too.", "In our tests against measurement (in arXiv:1505.05245 and arXiv:2007.11150), r²SCAN put the d states of Zn and Cd 1.6 to 3.2 eV too high.", "Energies are from the Fermi level, and states are counted down to −12 eV, or −17 for La 5d and Zn 3d. A shell may have gaps between its marks, so its centre is a mean and needn't be a level. Weight in a distant band can pull a mark far out, and the centre too.", "Densities of states are of both spins, and are converged to about 5%, except beside narrow peaks and in dips. Those at the Fermi level are averaged over about 0.1 eV, so beside a steep edge they take in its tail.", "The d shell of La is wide enough to take in part of the neighbours' states, so its weight in the filled states and at the Fermi level can be too high.", "The f shell of La is empty in the free atom, so its count is mixed in from other states, and its weight in the filled states and at the Fermi level depends much on the projection.", "These states are calculated without spin–orbit coupling, which would split Pt 5d."], "caution": "Some of these results are doubtful; see the notes after them.", "structure": {"cell": {"a": 10.156, "b": 4.228, "c": 7.792, "beta": 90.8}, "sites": [["La", "2a", 0, 0, 0], ["La", "2a", 0.1301, 0, 0.522], ["Mg", "2a", 0.4068, 0, 0.3138], ["Pt", "2a", 0.2821, 0, 0.004], ["Pt", "2a", 0.8451, 0, 0.5169], ["Zn", "2a", 0.414, 0, 0.7075], ["Zn", "2a", 0.7148, 0, 0.2086], ["Zn", "2a", 0.7163, 0, 0.817]], "relaxed_in": "r²SCAN", "starting_structure": "a calculated one from the Open Quantum Materials Database"}, "values": {"filled_shells": {"La 5d": {"electrons_per_atom": 2.6, "centre_eV": -2.53, "lower_mark_eV": -5.6, "upper_mark_eV": -0.3}, "La 4f": {"electrons_per_atom": 0.2, "centre_eV": -1.91, "lower_mark_eV": -4.4, "upper_mark_eV": -0.2}, "Pt 5d": {"electrons_per_atom": 9.2, "centre_eV": -3.56, "lower_mark_eV": -4.8, "upper_mark_eV": -2.4}, "Zn 3d": {"electrons_per_atom": 10.0, "centre_eV": -7.26, "lower_mark_eV": -7.5, "upper_mark_eV": -7.0}}, "states_at_the_fermi_level_per_eV_per_atom": 0.42, "mean_states_per_eV_per_atom_in_ranges_from_the_fermi_level": {"−1.5 to 0 eV": 0.44, "−0.3 to 0 eV": 0.47, "0 to 0.3 eV": 0.42, "0 to 1.5 eV": 0.5}, "shares_at_the_fermi_level_percent": {"La 5d": 44, "Pt 5d": 7, "La 4f": 6, "Zn 3d": 1, "the rest": 41}, "states_at_the_fermi_level_per_eV_per_atom_of_its_element": {"La 5d": 0.75, "La 4f": 0.1, "Pt 5d": 0.13, "Zn 3d": 0.007}}, "ground_state": {"method": "r²SCAN", "program": "our DFT code", "energy_above_hull_meV_per_atom": 24, "magnetic_order": "none"}, "notes_on_the_results": {"notes": ["Within 1.5 eV of the Fermi level the density of states, per eV and atom and averaged over about 0.1 eV, is highest (0.82) at +1.00 eV. It stays above half of that from −1.08 to +1.23 eV. Within 1.5 eV of the Fermi level it is lowest (0.23) at +1.40 eV.", "The rest of the states lies in shells that aren't named, such as most elements' outer s, or in no orbital, as between the atoms. At the Fermi level it is so large that the named shells are a poor description. Most metals' empty p shells aren't projected on, so their neighbours' counts and shares take in part of that weight."]}, "run_times": {"this_property": ["Our DFT code, r²SCAN single point with density of states (8 atoms, 405 k-points, 2,601-point k-mesh for the density of states): 86 s on 16 vCPUs (AMD EPYC)."]}}